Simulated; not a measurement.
{"formula": "VFe2Pt8", "space_group": "C2/m", "property": "magnetic ground state among collinear orders", "method": {"name": "r²SCAN", "program": "dft", "known_error": "On metals of V to Ni other than oxides and halides in our tests, it told rightly whether a magnet has a net moment or is an antiferromagnet in 82 of 96, made strong magnets' net moments 14% too large on average, and gave moments to 13 of 22 that have no magnetic order. Its competing phases and elements may have used any of our builds. Put on one zero, their energies agreed within 0.13 meV per atom in nine of ten, but about one magnetic run in fifty ended in another state."}, "notes": ["The moments are spins alone, and a site's is that within a sphere whose radius is about 0.4 of its atom's shortest bond.", "A label such as Pt1 counts that element's sites, in the structure's order.", "The values with spin–orbit coupling rest on a further run, with no atom moved and the spins started along c. All the others leave it out.", "Moments that are too large can reverse the polarisation's sign, as they do in iron.", "r²SCAN puts the magnetic metals Cr, Fe and Co too low in energy beside many of their compounds, so one that has been made can seem unstable, most of all where that element is among its competing phases.", "In our tests r²SCAN made most magnetic metals' net moments too large, a few by over half. A weak moment can be several times too large, and even a large one may not be real."], "caution": "Some of these results are doubtful; see the notes after them.", "structure": {"cell": {"a": 13.947, "b": 3.906, "c": 6.194, "beta": 106.77}, "sites": [["V", "2a", 0, 0, 0], ["Fe", "4i", 0.2767, 0, 0.356], ["Pt", "4i", 0.0996, 0, 0.4517], ["Pt", "4i", 0.1813, 0, 0.9162], ["Pt", "4i", 0.3617, 0, 0.8111], ["Pt", "4i", 0.4543, 0, 0.2717]], "relaxed_in": "r²SCAN", "starting_structure": "a calculated one from the Alexandria database"}, "values": {"magnetic_order": "ferrimagnetic", "kind_of_order_is_decided_in_this_method": true, "net_moment_μB_per_formula_unit": 6.62, "magnetisation_T": 0.48, "site_moments_μB": {"V": -1.61, "Fe": 3.41, "Pt1": 0.28, "Pt2": 0.25, "Pt3": 0.23, "Pt4": 0.18}, "spin_polarisation_at_fermi_level_percent": -22, "with_spin_orbit": {"sizes_of_spin_moments_μB": {"V": 1.56, "Fe": 3.4, "Pt": {"from": 0.17, "to": 0.27}}, "net_spin_moment_μB_per_formula_unit": 6.54}, "without_it_on_the_same_k_points": {"sizes_of_spin_moments_μB": {"V": 1.6, "Fe": 3.41, "Pt": {"from": 0.18, "to": 0.28}}, "net_spin_moment_μB_per_formula_unit": 6.61}, "list_of_orders": [{"order": "the ground state's order (spins opposed in none of the Fe–Fe pairs at 2.88 Å, all of the Fe–V pairs at 3.85 Å, none of the Fe–Fe pairs at 4.68 Å and none at 5.96 Å)", "energy_meV_per_magnetic_atom": 0}, {"order": "spins opposed in all of the Fe–Fe pairs at 2.88 Å, none of the Fe–V pairs at 3.85 Å, all of the Fe–Fe pairs at 4.68 Å and none at 5.96 Å", "energy_meV_per_magnetic_atom": 41}, {"order": "spins opposed in half of the Fe–Fe pairs at 2.88 Å, all of the Fe–V pairs at 3.85 Å, half of the Fe–Fe pairs at 4.68 Å and none at 5.96 Å", "energy_meV_per_magnetic_atom": 59}]}, "ground_state": {"method": "r²SCAN", "program": "dft", "energy_above_hull_meV_per_atom": 43}, "notes_on_the_results": {"notes": ["By their coarse meshes of k-points, the list's energies can be several meV off.", "The polarisation is averaged over about 0.1 eV, and is negative since it favours the minority spin.", "Spins are parallel out to 2.88 Å, and opposed in all of the Fe–V pairs at 3.85 Å and in none of the Fe–Fe pairs at 3.91 Å.", "This is the lowest state found from 13 collinear starts. The list's distances and energies, per V or Fe atom, are from rougher runs with fewer k-points, on the structure relaxed from parallel spins. Some spins of a parallel start turned over by themselves, so there is no relaxed parallel state to compare with. The list leaves out further states, from +63 up."]}}